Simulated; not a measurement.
{"defect": "a dangling bond on O, backed by three Hf", "passivant": "Cl in place of the O", "place": "1.5 Å into the amorphous HfO₂ from interface 2, monolayer WS₂ over amorphous HfO₂", "stack": "amorphous HfO₂ on monolayer WS₂", "series": ["one dangling bond's passivants (at H196, a dangling bond on O, backed by three Hf) in a stack of amorphous HfO₂ on monolayer WS₂, by the passivant", "Cl in place of the O on the dangling bonds in a stack of amorphous HfO₂ on monolayer WS₂", "Cl in place of the X (X is the site's own atom), at the dangling bond that H196 leaves in a stack of amorphous HfO₂ on monolayer MoS₂, and in stacks of the same bonding, by the sheet's metal"], "model": "The clean cell has 198 atoms and is 12.7 × 11.0 Å in the plane. It repeats 6 Å of monolayer WS₂ and 13 Å of amorphous HfO₂, with no vacuum. The periodic stack alternates unstrained monolayer WS₂ with amorphous HfO₂, whose outermost O atoms are 11 Å apart, across van der Waals gaps. One S atom has a weak bond of 2.9 Å to an exposed Hf. The oxide's faces have 2.9 hydroxyl groups per nm². The oxide was melted and quenched alone, between flat walls, on the learned potential NEP89, and then annealed on the learned potential PET-MAD, while a restraint kept the film from polarising along the normal. This one was chosen from 8 that r²SCAN+rVV10 relaxed, by their energies, gaps, built-in fields and odd coordinations. It was made with Mo, of which W then replaced all. r²SCAN+rVV10 aged it by keeping whichever of 294 local disturbances lowered it without ordering the glass further, and relaxed its atoms and its period. It is one model of many possible local structures.", "method": "Plane-wave PAW DFT in our DFT code, with waves that fade out about a cutoff of 510 eV and end at 561, the one k-point (¼, ¼, ¼) and 0.01 eV of Gaussian smearing. The meta-GGA r²SCAN and the screened hybrid HSE06 each relaxed all the atoms, at a fixed lattice. In this stack r²SCAN has rVV10 and HSE06 has D3(BJ), and the others have no dispersion. In the model that corrects for periodic images, the sheet has its bulk crystal's permittivities over one layer's spacing, and a further 0.6 Å of vacuum, with smoothed edges, parts it from the insulator on each side. That width was fitted to the far atoms' potentials in 58 charged states of such stacks with glasses, and in five with h-BN. The learned potential PET-MAD, which knows no charge, relaxed 10 starts of the bare defect and 12 with the passivant, and proposed their forms. Rough neutral single points, and then the relaxed states' orbitals, suggested which charges could be stable with the Fermi level between about -1.3 and 3.7 eV on HSE06's scale below. No charge past ±4 was tried, nor past ±2 in a cell that differs from the clean one only by an O atom or an added H. r²SCAN relaxed the likeliest forms, and any that were built by rule, with the charge +1, 0 or −1 when bare and +2, +1 or 0 with the passivant. HSE06 relaxed the lowest of them, and further starts. Each charge's lowest state was then solved again with a free spin and a search for lower electronic states. A charge counts only if it stays at the defect, and its periodic images are removed by this study's own solution of Komsa and Pasquarello's model for layered dielectrics. The single points are only of the charges that HSE06 holds. So small a cell can't show a shallow level. A layer's band edges are calculated apart, in the same functional on a k-mesh, and lined up by the potential at its inner atoms. They are the bulk material's, and lack a thin layer's confinement, though a monolayer's are those of the lone sheet. A crystal's have r²SCAN's shift from spin–orbit coupling, which nothing else has, and a glass's lie in the tails of its bands. No energy has vibrations or temperature.", "known_errors": "Against 10 measured activation energies of H₂'s reaction with dangling bonds and of the H's loss, with zero-point terms, HSE06 was 0.35 eV off on average (16% of their size). That missed our marks, but beat predicting no change between like cases. The others' mean misses were: HISS 0.36 eV (17%), r²SCAN 0.39 eV (18%). At the Si and Ge of a channel, its barriers counted from H₂ in the gas were on average 0.33 eV too low (21%), and its energies to free an H atom 0.48 eV too high (18%). Some of the measured barriers count from H₂ dissolved in the oxide, which could move that first error by 0.1 eV (6%) either way. Those are all in Si, SiGe, SiC or SiO₂, and no other material's, passivant's or step's energy was checked. r²SCAN's anharmonic X–H stretches were on average 2.6% from 12 measured ones, some of them on free surfaces. That failed our check, as it did no better between like cases than predicting no change. Against 10 measured levels of dangling bonds at Si and SiC under SiO₂, HSE06 was 0.58 eV off on average (28% of the gap). That failed our check, as it did no better between like cases than predicting no change. On Si its +1/0 levels were on average 0.31 eV too low (28%), and its 0/−1 levels 0.13 eV too high (12%). On SiC those of a C adatom over a second-layer C, which may not be the measured centre, were 2.01 eV too high (62%). Against 46 measured levels of main-group defects in bulk crystals, placed in the middle of such stacks' channels, HSE06 gave a value for 43, and was 0.13 eV off on average (7% of the gap). That missed our marks, but beat predicting no change between like cases. Against 24 measured levels of transition metals placed likewise, HSE06 was 0.18 eV off on average (13% of the gap). That passed our check. Against 9 measured levels in insulators, which are less surely assigned, HSE06 gave a value for 7, and was 0.54 eV off on average (8% of the insulator's calculated gap), mostly too low. That missed our marks, but beat predicting no change between like cases. Against 36 measured valence offsets at insulators, HSE06 was 0.73 eV off on average (36% of their size), mostly too low. That missed our marks, but beat predicting no change between like cases. HSE06's isotropic hyperfine couplings were a median of 22% from 9 measured ones. That missed our marks, but beat predicting no change between like cases. A 4×4 k-mesh moved r²SCAN's formation energies of seven defects by up to 0.03 eV (about 1%) in a stack on Si that is 12 Å wide, and a Si vacancy's by 0.18 eV (about 5%) in one of 11 Å. The search for forms had one round unless the method says two, and it can miss a lower one, above all in a glass. After one round, a harder search put some charge over 0.1 eV lower in r²SCAN in 18 of 70 random defects, by 0.55 eV on average (19% of those formation energies) and up to 1.3. After two, a third round did so in 8 of 50 others, by 0.47 eV on average (23% of those formation energies) and up to 1.0. A state with fewer than two unpaired electrons had our DFT code's light search for lower electronic states, and its standard one lowered none of 180 such states. In 139 defects, VASP's r²SCAN levels on the same structures differed by 0.02 eV on average (0.8% of the first layer's HSE06 gap). In 73 cases drawn at random, a wider search from another seed found a passivated form over 0.1 eV lower in r²SCAN for 21, by up to 3.44 eV (74% of its binding energy). In 69 cases, VASP's r²SCAN binding energy on the same structures differed by 0.03 eV on average (0.5%).", "notes": ["Where a charge has rebonded, that goes into its binding and reaction energies too.", "Bare: In HSE06's charge +1 every held start rebonded, so that the defect left the site at which it was made, or spread into the glass. A level to a charge that stayed includes that rearrangement, which needn't be undone when the carrier returns.", "Bare: The defect may have further levels in its own layer's wider gap, since a charge whose orbital lies in the bands of monolayer WS₂ can't be kept on it here.", "Bare: At a level outside the gap of monolayer WS₂, one of the two charges would in time give its carrier to those bands. It stays at the defect here, since this thin cell's gap is wider or its own atoms hold it.", "With the passivant: Other charges were tried only in r²SCAN, which gave none that HSE06 took up. This cell can't show a shallow level.", "With the passivant: The defect may have further levels in its own layer's wider gap, since a charge whose orbital lies in the bands of monolayer WS₂ can't be kept on it here."], "conventions": "Edges, levels and orbitals count from each functional's own valence edge of monolayer WS₂, where that layer comes nearest to the bare defect. A built-in field makes that edge vary with depth, which moves any energy that changes the charge. A binding energy is what it takes to remove the passivant, and a reaction energy is negative where passivation gives energy off. An energy at an edge or at mid-gap has the Fermi level there in monolayer WS₂, and each defect in its lowest held charge. Atoms keep their numbers in the clean stack, added ones follow those, and z runs across the layers. Each near atom is at its periodic image nearest the defect, so a bond may cross the cell's edge. An IAO charge is an atom's charge in our DFT code's intrinsic atomic orbitals.", "band_edges_eV": {"HSE06": {"monolayer WS₂": {"valence": 0.0, "conduction": 2.07}, "amorphous HfO₂": {"valence": -1.34, "conduction": 4.22}}, "HISS": {"monolayer WS₂": {"valence": 0.0, "conduction": 2.15}, "amorphous HfO₂": {"valence": -1.78, "conduction": 4.58}}, "TASK": {"monolayer WS₂": {"valence": 0.0, "conduction": 1.78}, "amorphous HfO₂": {"valence": -0.77, "conduction": 4.55}}, "r²SCAN": {"monolayer WS₂": {"valence": 0.0, "conduction": 1.71}, "amorphous HfO₂": {"valence": -0.86, "conduction": 3.56}}}, "reaction_energy_at_mid-gap_eV": {"exchanging atoms with Cl₂ molecules and O₂ molecules": {"HSE06": -0.11, "HISS": 0.2, "r²SCAN": 0.29}}, "effect on the gap of monolayer WS₂": {"bare, it has a deep level in the gap, with a charge that has rebonded; with the passivant, it is neutral across the gap": ["HSE06", "HISS"], "bare, it has the charge −1 across the gap, as a fixed charge or an ionised acceptor; with the passivant, it is neutral across the gap": ["r²SCAN"]}, "lowest_held_charges_as_the_Fermi_level_rises_through_that_gap": {"bare": {"HSE06": ["+1", "−1"], "HISS": ["+1", "−1"], "TASK": ["−1"], "r²SCAN": ["−1"]}, "passivated": {"HSE06": ["0"], "HISS": ["0"], "r²SCAN": ["0"]}}, "charge_transition_levels_eV": {"bare": {"+1/0, which are never the lowest together in HSE06": {"HSE06": 0.37, "HISS": 0.45, "TASK": -0.01, "r²SCAN": -0.14}, "+1/−1": {"HSE06": 0.15, "HISS": 0.2, "TASK": -0.12, "r²SCAN": -0.2}, "0/−1, which are never the lowest together in HSE06": {"HSE06": -0.07, "HISS": -0.05, "TASK": -0.22, "r²SCAN": -0.26}}, "passivated": "No deep level was found."}, "agreement_of_the_functionals": {"all_give_the_reaction_with_the_elements_one_sign": false, "all_give_one_effect_on_the_gap": false}, "bare_at_mid-gap_in_HSE06": [{"charge": "−1", "net_spin_moment_mu_B": 0, "atoms": [{"atom": "O189", "bonds_angstrom": {"Hf81": 2.069, "Hf82": 2.149, "Hf49": 2.234}, "bond_angles_degrees": [90.0, 100.3, 106.0], "iao_charge": -0.82, "iao_charge_in_the_clean_stack": -0.79}], "largest_move_of_a_host_atom_angstrom": {"within 5 Å": 0.24, "beyond": 0.12}, "included_correction_for_periodic_images_eV": 0.05}], "passivated_in_HSE06": [{"charge": "0", "net_spin_moment_mu_B": 0, "atoms": [{"atom": "Cl199", "bonds_angstrom": {"Hf81": 2.577, "Hf82": 2.727, "Hf49": 2.87}, "bond_angles_degrees": [72.3, 80.2, 86.1], "iao_charge": -0.32}], "new_bonds_angstrom": {"Hf49–Cl199": 2.87, "Hf81–Cl199": 2.58, "Hf82–Cl199": 2.73}, "largest_move_of_a_host_atom_angstrom": {"within 5 Å": 0.2, "beyond": 0.18}, "included_correction_for_periodic_images_eV": -0.01, "near_atoms_angstrom": {"Cl199": [0.0, 0.0, 0.0], "Hf81": [1.42, -1.35, -1.67], "O131": [-0.7, 2.06, -1.62], "Hf82": [1.5, 1.77, -1.43], "Hf49": [-1.78, 0.48, -2.2], "O96": [-0.95, -1.48, -2.28], "S47": [0.35, 1.39, 2.5], "O136": [2.82, 0.03, -0.85], "O97": [0.43, -2.87, -0.64], "O142": [1.14, 0.27, -2.85], "S37": [-1.26, -1.43, 2.46], "H195": [-2.95, -1.61, 0.36], "S44": [1.93, -1.43, 2.43], "O109": [-3.19, 1.06, -0.64], "H197": [-3.02, 1.94, -0.28], "H198": [0.82, -3.65, -0.25], "O101": [-3.13, -2.35, -0.23]}}], "charges_tried_and_not_held_with_the_passivant": {"r²SCAN": {"+2": "a hole lay in the stack's own filled states, wholly or in part", "+1": "a hole lay in the stack's own filled states, wholly or in part"}}, "run_times": ["r²SCAN relaxation in our DFT code, 6 runs (197 to 198 atoms): 143 to 551 s each on 16 vCPUs (AMD EPYC, Intel Xeon).", "search of the defect's forms with the learned potential PET-MAD, 3 runs (197 atoms): 94 to 162 s each on 16 vCPUs (AMD EPYC, Intel Xeon).", "r²SCAN single point with a search for lower states in our DFT code, 4 runs (197 to 198 atoms): 217 to 768 s each on 16 vCPUs (AMD EPYC, Intel Xeon).", "r²SCAN rough single points on the proposed forms in our DFT code, 5 runs (197 atoms): 76 to 183 s each on 16 vCPUs (AMD EPYC 9755, Intel Xeon, Intel Xeon 6975P-C).", "HSE06 relaxation in our DFT code (198 atoms): 1,190 s on 16 vCPUs (AMD EPYC).", "HSE06 single point with a search for lower states in our DFT code, 4 runs (197 to 198 atoms): 54 to 60 s each on one H200.", "HSE06 relaxation in our DFT code, 3 runs (197 atoms): 26 to 41 s each on one H200.", "HISS single point with a search for lower states in our DFT code, 3 runs (197 atoms): 73 to 91 s each on one H200.", "HISS single point with a search for lower states in our DFT code, 2 runs (197 to 198 atoms): 78 to 91 s each on one H100.", "TASK single point with a search for lower states in our DFT code, 4 runs (197 to 198 atoms): 274 to 904 s each on 16 vCPUs (AMD EPYC, Intel Xeon).", "r²SCAN relaxation in our DFT code, 7 runs (197 atoms): 17 to 40 s each on one H100.", "r²SCAN single point with a search for lower states in our DFT code (197 atoms): 20 s on one H100.", "HSE06 relaxation in our DFT code (197 atoms): 27 s on one H100.", "HSE06 single point with a search for lower states in our DFT code (197 atoms): 58 s on one H100.", "relaxations with a learned potential, and not DFT, 2 runs (197 atoms): 7 to 12 s each on one shared H100."]}